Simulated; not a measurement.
{"material": "amorphous Si₂N₂O", "defect": "Y in place of Si", "method": "These results are calculated by density functional theory, in the hybrid HSE06 unless a key names another functional. The film is modelled by 6 periodic cells, with no surface, which were chosen from 32 for a low energy, a wide gap and few dangling bonds. First the learned potential PET-MAD-S 1.6 quenched 1 from the melt at about 60 K/ps, with springs to keep hot anions from pairing; learned NEP potentials quenched 5 from the melt at about 4 K/ps and a chosen density, with springs against gas molecules, and the learned PET-MAD-S 1.6 annealed those. r²SCAN then aged each by keeping whichever of over 100 local disturbances lowered it, and r²SCAN+rVV10 relaxed it to zero stress. Plain r²SCAN then relaxed its atoms once more. Each site is a random Si atom of a cell. The film only relaxes about the defect, and isn't melted or annealed with it, so an impurity that was there during growth may be bonded otherwise. Our plane-wave PAW DFT code relaxed each charge at fixed volume and spin, first in r²SCAN (500 eV) from distorted starts and from the neighbouring charges' structures, and then in HSE06 (450 eV) from the best of those, at the k-point (¼, ¼, ¼), with Γ too for the band edges. Spin–orbit coupling and zero-point motion are left out. Charged cells have Kumagai and Oba's correction, and vertical levels that of Gake et al., both in our own code, with the film's dielectric constants from perturbation theory in r²SCAN, at Γ in one to three of its cells.", "known_error": "In our tests, mostly on vacancies, H and main-group guests in oxides and nitrides, a site's thermodynamic level in HSE06 moved by 0.05 eV in VASP at the same structures (root mean square), by 0.2 in a cell four times as large, and by 0.2 with 60% more starts, which moved a mean of six sites by 0.1. Most hardly moved, and a few by 1 eV or more. Those starts moved HSE06's vertical levels by 0.4 eV, and formation energies in both HSE06 and r²SCAN by 0.2, apart from two sites in Si₃N₄. Where we compared them, HSE06's gaps of such cells lay from about 1.5 eV under measured ones (SiO₂ and AlN) to about 1 over (Nb₂O₅), so whether a level near an edge is in a real film's gap isn't settled.", "check_against_measurements": "We found no measured level of an identified defect in an amorphous nitride. In HSE06, eleven vertical levels in amorphous oxides were 0.9 eV from measured absorption, photoemission and detrapping energies (root mean square), which misses our bar of 0.6, though an absorption also has the attraction that these leave out. The error in a change was 1.2 eV, against 2.1 for predicting none. HSE06's thermodynamic levels in two silicate glasses failed against redox potentials in melts: under 80% of pairs were in order, and changes were worse than predicting none. A melt compensates each charge and these cells don't, and the errors follow the defect's charge, by about 1 eV for each unit.", "definitions": "A level is the Fermi level at which two relaxed charges are equal in energy, whatever barrier lies between them. A vertical level keeps the atoms of its first charge, and has no attraction between electron and hole. Each method's edges are its own highest filled and lowest empty levels of the same cell with nothing added. They can be tail states, and they and the film's own traps can lie on the miscoordinated atoms that a fast quench leaves. U is the level at which a charge gains an electron less that at which it loses one. It is given only at sites where every carrier is on or beside the defect, and the spin on the Y changes in both steps with no bond between anions made or broken, so its mean needn't be the difference of the mean levels. A carrier counts as spread if under about half of it lies in a sphere of 15 atoms' volume. So small a cell can't hold a shallow, hydrogen-like state. A state with no unpaired electron is spin-restricted. Each method has its own state of each charge, which is the lowest that it found, except that one with a spread carrier has to be 0.7 eV lower to count, and one with a carrier trapped elsewhere 0.5 eV. Charges that weren't tried can be lower, as the film itself can trap further carriers. A bond is any contact within 0.45 Å of the covalent radii's sum that no third atom bridges at over 80°. Formation energies have the Fermi level at the method's own valence edge, and exchange atoms with hcp Y and Si. They leave out what the glass itself gained, where undoing the defect shows a gain. If the Y held all the change, its formal valence would be the charge plus 4. An atom's spin or share is that in its Voronoi cell.", "charges_tried": ["0", "−1"], "site": "3 of 6", "place_angstrom": [3.78, 5.25, 3.12], "bonds_of_the_Si_that_was_there_in_r2scan": "N at 1.68, N at 1.70, N at 1.73, N at 1.76 Å", "the_host_cells_atoms_by_number_of_bonds_in_r2scan": {"N": {"2": 1, "3": 42, "4": 1}, "O": {"2": 22}, "Si": {"4": 44}}, "structure_before_relaxing_made_from_the_r2scan_host": {"lattice_angstrom": [[10.882, 0.043, 0.028], [0.043, 10.531, -0.112], [0.028, -0.112, 10.928]], "positions_angstrom": {"N1": [3.54, 1.75, 7.59], "N2": [4.37, 1.35, 4.31], "N3": [6.91, 5.54, 5.62], "N4": [8.77, 7.48, 9.7], "N5": [7.25, 0.51, 3.97], "N6": [9.35, 7.92, 1.51], "N7": [2.83, 6.59, 3.69], "N8": [6.58, 8.0, 3.61], "N9": [4.87, 3.47, 5.88], "N10": [1.33, 0.74, 10.61], "N11": [2.66, 8.43, 6.0], "N12": [3.5, 10.51, 1.54], "N13": [9.22, 5.3, 0.28], "N14": [0.47, 10.29, 5.78], "N15": [8.69, 10.05, 10.65], "N16": [6.85, 6.48, 1.31], "N17": [10.92, 7.11, 3.71], "N18": [3.89, 5.09, 1.37], "N19": [2.04, 6.16, 10.32], "N20": [1.95, 9.88, 8.11], "N21": [6.34, 1.31, 6.62], "N22": [5.47, 5.63, 9.98], "N23": [1.88, 7.98, 1.6], "N24": [10.77, 5.55, 8.6], "N25": [2.93, 4.0, 3.85], "N26": [4.69, 7.68, 1.34], "N27": [8.09, 1.67, 8.77], "N28": [4.8, 7.43, 5.56], "N29": [6.72, 2.89, 4.08], "N30": [7.58, 9.65, 8.17], "N31": [2.05, 2.85, 5.73], "N32": [10.25, -0.04, 8.55], "N33": [5.35, 5.42, 3.75], "N34": [8.02, 5.11, 8.52], "N35": [9.54, 5.86, 6.01], "N36": [0.86, 2.49, 1.92], "N37": [0.3, 8.65, 10.29], "N38": [3.69, 9.12, 3.49], "N39": [1.55, 3.73, 10.6], "N40": [7.3, 3.44, 10.73], "N41": [10.88, 4.27, 4.09], "N42": [4.73, 9.72, 7.41], "N43": [5.84, 3.13, 8.7], "N44": [8.96, 3.05, 2.29], "O45": [6.29, 0.71, 10.39], "O46": [0.34, 7.77, 7.07], "O47": [1.95, 0.72, 3.89], "O48": [6.03, 8.27, 9.91], "O49": [2.86, 8.91, 10.51], "O50": [10.34, 1.63, 4.09], "O51": [3.95, 7.26, 8.25], "O52": [1.28, 5.48, 6.0], "O53": [9.19, 1.22, 6.46], "O54": [0.64, 2.01, 7.7], "O55": [7.22, 1.41, 1.57], "O56": [8.78, 5.78, 3.1], "O57": [8.95, 8.87, 4.18], "O58": [8.04, 3.49, 6.53], "O59": [10.03, 2.57, 10.71], "O60": [1.28, 5.42, 1.89], "O61": [6.84, 9.31, 5.75], "O62": [6.55, 7.17, 7.9], "O63": [6.74, 9.43, 1.44], "O64": [3.84, 0.51, 9.84], "O65": [0.08, 9.72, 2.98], "O66": [2.2, 4.15, 8.12], "Si67": [9.97, 5.73, 4.25], "Si68": [1.35, 4.88, 9.32], "Si69": [1.69, 7.78, 10.83], "Si70": [1.44, 6.79, 2.74], "Si71": [4.1, 8.18, 6.9], "Si72": [7.39, 8.16, 8.93], "Si73": [6.05, 1.45, 4.75], "Si74": [6.26, 7.97, 1.94], "Si75": [8.14, 5.13, 6.73], "Si76": [8.88, 3.58, 0.58], "Si77": [2.27, 5.05, 0.65], "Si78": [10.57, 2.9, 3.01], "Si79": [2.83, 0.15, 0.1], "Si80": [5.19, 6.1, 0.76], "Si81": [2.08, 2.7, 7.38], "Si82": [3.43, 8.73, 1.81], "Si83": [6.05, 4.27, 4.82], "Si84": [6.04, 6.73, 4.68], "Si85": [7.97, 2.02, 7.12], "Si86": [0.76, 10.09, 9.39], "Si87": [1.28, 9.05, 6.69], "Si88": [0.08, 6.16, 6.92], "Si89": [3.43, 7.88, 4.6], "Si90": [3.47, 0.17, 8.29], "Si91": [5.33, 7.04, 9.05], "Si92": [7.73, 2.02, 2.98], "Si93": [10.62, 0.82, 7.11], "Si94": [6.78, 2.12, 9.77], "Si95": [1.5, 4.24, 4.89], "Si96": [6.36, 10.09, 7.05], "Si97": [6.67, 4.49, 9.46], "Si98": [7.17, 0.12, 0.64], "Si99": [3.39, 0.25, 3.37], "Si100": [0.43, 0.3, 4.22], "Si101": [3.54, 2.79, 4.89], "Si102": [10.03, 8.44, 3.06], "Si103": [8.55, 6.32, 1.54], "Si104": [0.7, 2.42, 0.31], "Si105": [5.05, 2.54, 7.3], "Si106": [9.27, 5.8, 9.52], "Si107": [8.68, 0.1, 9.11], "Si108": [9.56, 8.53, 10.86], "Si109": [7.42, 9.37, 4.25], "Y110": [3.78, 5.25, 3.12]}}, "gap_in_hse06_ev": 4.23, "gap_in_r2scan_ev": 3.28, "levels": [{"charges": "0/−1", "above_valence_edge_in_hse06_ev": 0.84, "below_conduction_edge_in_hse06_ev": 3.4, "above_valence_edge_in_r2scan_ev": 0.25, "notes_on_hse06": ["Here a carrier lies mainly on the film's atoms beyond the defect's first neighbours at charge 0, in a trap that the film has anyway or that the defect made."]}], "states_in_hse06": [{"charge": "0", "unpaired_electrons": 1, "carriers": "some trapped elsewhere in the film", "lowest_of_the_charges_tried_at_fermi_levels": "below 0.84 eV", "formation_energy_in_r2scan_ev": 3.51, "bonds_of_the_added_Y": "N at 2.06, N at 2.07, N at 2.16, N at 2.19, O at 2.46, N at 3.02 Å", "atoms_with_most_spin": [{"atom": "N36", "spin": 0.83, "from_the_added_atom_angstrom": 4.1, "bonds": "Si at 1.71, Si at 1.71 Å"}], "unpaired_electrons_tried_in_either_method": [1], "starts": {"HSE06": 3, "r²SCAN": 8}, "largest_force_ev_per_angstrom": 0.029, "relaxed_positions_of_atoms_that_moved_over_0.15_angstrom": {"N3": [6.87, 5.54, 5.78], "N7": [2.62, 6.64, 3.92], "N11": [2.73, 8.57, 6.04], "N17": [10.83, 7.02, 3.63], "N18": [4.0, 4.93, 0.74], "N22": [5.63, 5.71, 9.81], "N25": [2.7, 3.63, 3.84], "N31": [1.99, 2.75, 5.87], "N33": [5.66, 5.42, 3.73], "O54": [0.67, 1.99, 7.89], "O60": [1.55, 5.38, 1.88], "O62": [6.66, 7.27, 7.82], "Si77": [2.36, 5.09, 0.46], "Si80": [5.23, 6.09, 0.55], "Si91": [5.44, 7.1, 8.93], "Si95": [1.44, 4.09, 4.92], "Si101": [3.46, 2.67, 4.97], "Y110": [3.78, 5.12, 2.9]}}, {"charge": "−1", "unpaired_electrons": 0, "lowest_of_the_charges_tried_at_fermi_levels": "above 0.84 eV", "formation_energy_in_r2scan_ev": 3.76, "correction_included_in_hse06_ev": 0.12, "bonds_of_the_added_Y": "N at 2.05, N at 2.08, N at 2.16, N at 2.19, O at 2.44, N at 3.02 Å", "unpaired_electrons_tried_in_either_method": [0], "starts": {"HSE06": 1, "r²SCAN": 6}, "largest_force_ev_per_angstrom": 0.017, "relaxed_positions_of_atoms_that_moved_over_0.15_angstrom": {"N3": [6.87, 5.54, 5.78], "N7": [2.62, 6.67, 3.91], "N11": [2.73, 8.58, 6.02], "N17": [10.83, 7.02, 3.62], "N18": [3.99, 4.93, 0.72], "N22": [5.63, 5.72, 9.8], "N25": [2.72, 3.66, 3.86], "N31": [1.98, 2.74, 5.86], "N33": [5.65, 5.42, 3.73], "O54": [0.65, 1.99, 7.86], "O60": [1.56, 5.4, 1.88], "O62": [6.66, 7.28, 7.81], "Si77": [2.33, 5.06, 0.46], "Si80": [5.21, 6.08, 0.54], "Si91": [5.44, 7.1, 8.92], "Si95": [1.42, 4.08, 4.91], "Si101": [3.46, 2.68, 4.97], "Y110": [3.77, 5.14, 2.89]}}]}